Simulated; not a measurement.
{"formula": "Ti2Ga", "space_group": "P6_3/mmc", "property": "relaxed structure and ground state", "method": {"name": "optB86b-vdW", "program": "VASP 6.6.1", "in_general": "The crystal is relaxed with density functional theory in VASP, a plane-wave PAW code, using optB86b-vdW, a nonlocal van der Waals functional, with spin. DFT starts from a learned potential's guess (PET-MAD or PET-OMat) where that lies near the starting structure, and from the starting structure too where the guess goes far. A few collinear magnetic orders are tried wherever a moment survives, and the relaxation keeps the starting symmetry unless such an order lowers it. All this is at 0 K, for perfectly ordered crystals, without zero-point energy, spin–orbit coupling or a Hubbard U. VASP gives the energies, forces and stresses, and our own optimiser moves the atoms and the cell, with the stress corrected for the finite cutoff."}, "structure": {"cell": {"a": 4.499, "c": 5.41}, "sites": [["Ti", "2a", 0, 0, 0], ["Ti", "2c", "1/3", "2/3", 0.25], ["Ga", "2d", "1/3", "2/3", 0.75]], "relaxed_in": "optB86b-vdW", "starting_structure": "a measured one from the Crystallography Open Database", "before_relaxation": {"space_group": "P6_3/mmc", "cell": {"a": 4.51, "c": 5.5}, "sites": [["Ti", "2a", 0, 0, 0], ["Ti", "2c", "1/3", "2/3", 0.25], ["Ga", "2d", "1/3", "2/3", 0.75]]}}, "values": {"volume_Å3_per_atom": 15.81, "density_g_per_cm3": 5.79, "formation_energy_eV_per_atom": -0.416, "band_gap_eV": 0.0, "magnetic_order": "none"}, "measured": ["Measured at an unlisted temperature: a = 4.510 Å and c = 5.500 Å (Poroshkovaya Metallurgiya, page 90, 1983; COD 1522382). The relaxed volume is 2.1% smaller."], "notes_on_the_results": {"notes": ["Relaxed Ti₂Ga: space group P6_3/mmc, 6 atoms in the primitive cell, 15.81 Å³ per atom, 5.79 g/cm³", "Neighbours: Ti1 has 8 Ti (2 at 2.70 and 6 at 2.93 Å) and 6 Ga at 2.93 Å. Ti2 has 5 Ga (3 at 2.60 and 2 at 2.70 Å) and 6 Ti at 2.93 Å. Ga has 11 Ti (3 at 2.60, 2 at 2.70 and 6 at 2.93 Å). The shortest Ga–Ga distance is 3.75 Å.", "Formation energy: −0.416 eV per atom, from ω-Ti (space group P6/mmm; optB86b-vdW puts this form 11 meV per atom lower than hcp Ti) and α-Ga (space group Cmce).", "Magnetism: no moments. No lower state came from starting with parallel or opposed spins.", "Band gap (optB86b-vdW): none, so it is a metal. The density of states at the Fermi level, averaged over about 0.1 eV, is 1.25 per eV per atom."]}, "run_times": {"this_calculation": ["VASP, optB86b-vdW single point, 10 runs: from 35 s (6 atoms, 294 k-points, light settings) to 4.3 min (12 atoms, 144 k-points, spin-polarised, light settings) on 16 vCPUs, summing to 13 min.", "The learned potential PET-OMat, finite-difference Hessian to precondition DFT's relaxation (6 atoms): 8 s on 4 vCPUs (Intel Xeon).", "VASP, optB86b-vdW relaxation (6 atoms, 294 k-points, 3 steps): 1.9 min on 16 vCPUs (Intel Xeon).", "VASP, optB86b-vdW single point with band energies (6 atoms, 648 k-points, bands at 114 k-points): 1.8 min on 16 vCPUs (AMD EPYC).", "Together these used 4.4 vCPU-hours."]}}